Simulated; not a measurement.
{"formula": "LaInS3", "space_group": "P2_1/m", "property": "relaxed structure and formation energy", "method": {"name": "r²SCAN+rVV10", "program": "dft"}, "notes": ["A learned potential took the relaxation's first steps, and DFT finished it. No distortion of lower symmetry was looked for, except any that an order of spins or orbitals brings, so the crystal may be unstable against one.", "The hull is built from a list of measured and predicted phases of these elements, in the same method. Most of those were relaxed by a learned potential and then loosely by DFT, which in a few left the potential's cell as it was.", "A label such as S1 counts that element's sites, in the structure's order.", "The formation energy is relative to double hcp La, fcc In and orthorhombic S₈.", "The gap in r²SCAN+rVV10 is typically 20 to 30% too narrow, by our tests."], "structure": {"cell": {"a": 7.173, "b": 5.104, "c": 7.367, "beta": 103.12}, "sites": [["La", "2e", 0.0613, 0.25, 0.2554], ["In", "2e", 0.4756, 0.25, 0.6904], ["S", "2e", 0.1284, 0.25, 0.6631], ["S", "2e", 0.4866, 0.25, 0.3443], ["S", "2e", 0.7936, 0.25, 0.9079]], "relaxed_in": "r²SCAN+rVV10", "before_relaxation": {"source": "a calculated one from the Alexandria database", "space_group": "P2_1/m", "cell": {"a": 7.427, "b": 5.121, "c": 7.587, "beta": 106.28}, "sites": [["La", "2e", 0.0473, 0.25, 0.2564], ["In", "2e", 0.4829, 0.25, 0.6835], ["S", "2e", 0.144, 0.25, 0.6643], ["S", "2e", 0.4605, 0.25, 0.3377], ["S", "2e", 0.8157, 0.25, 0.8869]]}}, "values": {"formation_energy_eV_per_atom": -1.563, "energy_above_hull_meV_per_atom": 105, "cohesive_energy_eV_per_atom": 4.78, "band_gap_eV": 2.25, "gap_is_direct": false, "least_direct_gap_eV": 2.34, "density_g_per_cm3": 4.42, "volume_Å3_per_atom": 26.27, "magnetic_order": "none", "dimensions_of_bonding": 3, "is_polar": false, "nearest_neighbours_Å": {"In–S": 2.45, "La–S": 2.83}, "neighbours": {"La": "7 S at 2.83 to 3.10 Å", "In": "5 S at 2.45 to 2.59 Å [distorted InS₅ trigonal bipyramid]", "S1": "1 In at 2.45 Å and 3 La (1 at 2.93 and 2 at 3.02 Å)", "S2": "3 In (1 at 2.57 and 2 at 2.59 Å) and 1 La at 2.97 Å", "S3": "1 In at 2.47 Å and 3 La (1 at 2.83 and 2 at 3.10 Å)"}, "shortest_distances_of_other_pairs_Å": {"La–In": 3.84, "In–In": 3.87}, "lowest_mixture_of_other_formulas": [{"formula": "La3InS6", "space_group": "P2_12_12", "share_of_atoms": 0.667, "formation_energy_eV_per_atom": -2.116, "structure_is_from": "the Materials Project"}, {"formula": "In2S3", "space_group": "I4_1/amd", "share_of_atoms": 0.333, "formation_energy_eV_per_atom": -0.772, "structure_is_from": "the Materials Project"}], "energy_above_that_mixture_meV_per_atom": 105}, "measured": ["Measured on InLaS3 (orthorhombic, Pbam): density 4.65 g/cm³ (directly measured density).", "Measured on InLaS3 (orthorhombic, Pbam): density 4.58 g/cm³ (X-ray density)."], "notes_on_the_results": {"notes": ["Through its 7 S, La shares edges with 6 La and 3 In, and corners with 3 In. Through its 5 S, In shares edges with 3 La and 2 In, and corners with 3 La and 2 In (In–S–In 162°).", "Another structure of this formula, one from OQMD in space group Pnma, lies 104 meV per atom below the crystal. That structure has a formation energy of −1.667 eV per atom and 21.9 Å³ per atom, and is listed with 20 atoms in its primitive cell. On its own mesh of k-points, that structure's gap is 1.4 eV in r²SCAN+rVV10.", "No moments survive from a start with parallel spins.", "The band gap is indirect, from a point near k = (0.27, 0.42, −0.13) to the zone-boundary point k = (0, 0, 0.5). The least direct gap lies at a point near k = (0.19, 0, 0.19). Here k is in the reciprocal axes of the conventional cell."], "on_the_method": {"known_error": "On compounds with a large volume per atom in our tests, it missed measured formation enthalpies by 0.06 eV per atom and volumes by 1.7% on average. Its competing phases and elements may have used any of our builds. Put on one zero, their energies agreed within 0.13 meV per atom in nine of ten, but about one magnetic run in fifty ended in another state."}}, "run_times": {"relaxation_and_ground_state": ["The learned potential PET-MAD, first guess at the structure, which DFT may not use (10 atoms): 12 s on 4 vCPUs (Intel Xeon).", "r²SCAN+rVV10 single point (10 atoms, 36 k-points, spin-polarised): 12 s on 4 vCPUs (Intel Xeon).", "r²SCAN+rVV10 single point (10 atoms, 150 k-points): 7 s on 16 vCPUs (AMD EPYC).", "r²SCAN+rVV10 relaxation (10 atoms, 36 k-points, 7 steps): 8 s on 16 vCPUs (AMD EPYC).", "r²SCAN+rVV10 single point with band energies, 2 runs (10 atoms, 36 k-points): 6 s (bands at 103 k-points) and 10 s (bands at 65 k-points) on 16 vCPUs.", "r²SCAN+rVV10 single point with band energies (10 atoms, 36 k-points, bands at 26 k-points): 11 s on 4 vCPUs (Intel Xeon).", "Together these used 11 vCPU-minutes."]}}